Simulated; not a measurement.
{"formula": "Pd4AgAl", "space_group": "P4/mmm", "property": "electric field gradients and quadrupole couplings", "method": {"name": "r²SCAN", "program": "our DFT code", "known_error": "In our tests on 74 crystals, 83 quadrupole couplings of various elements lay typically 10% from the measured ones, and within 25% four times in five, though small ones can be far off."}, "notes": ["The gradients are for atoms at rest. Vzz is the tensor's principal value of largest size. A coupling is the size of eQVzz/h, for the isotope's tabulated quadrupole moment Q (Stone, IAEA, INDC(NDS)-0833, 2021). A site's number counts its element's sites in the structure's order."], "caution": "Some of these results are doubtful; see the notes after them.", "structure": {"cell": {"a": 2.869, "c": 10.921}, "sites": [["Pd", "2g", 0, 0, 0.3576], ["Pd", "2h", 0.5, 0.5, 0.1794], ["Ag", "1a", 0, 0, 0], ["Al", "1d", 0.5, 0.5, 0.5]], "relaxed_in": "r²SCAN", "starting_structure": "a calculated one from the Alexandria database"}, "values": {"sites": {"Pd1": {"Vzz_1e21_V_per_m2": 2.91, "asymmetry": 0.0, "isotope": "105Pd", "quadrupole_coupling_size_MHz": 46.5, "highest_NQR_line_MHz": 14.0}, "Pd2": {"Vzz_1e21_V_per_m2": -0.52, "asymmetry": 0.0, "isotope": "105Pd", "quadrupole_coupling_size_MHz": 8.28, "highest_NQR_line_MHz": 2.49}, "Ag": {"Vzz_1e21_V_per_m2": -1.48, "asymmetry": 0.0}, "Al": {"Vzz_1e21_V_per_m2": -0.44, "asymmetry": 0.0, "Vzz_axis": "along c", "isotope": "27Al", "quadrupole_coupling_size_MHz": 1.57, "highest_NQR_line_MHz": 0.472}}}, "ground_state": {"method": "r²SCAN", "program": "our DFT code", "energy_above_hull_meV_per_atom": 34, "magnetic_order": "none"}, "notes_on_the_results": {"notes": ["By Löwdin's projections, Al's p orbital along the axis of Vzz holds 0.80 electrons, and the two across it 0.70 each on average. These counts move charge from anions to cations, so they compare only between sites with like neighbours, and to about 0.03 electron. In our tests an imbalance of under 0.2 electron followed the gradient poorly.", "The gradient at Pd1 and Pd2 is what is left of large parts that cancel. In our repeats of gradients over 0.3 × 10²¹ V/m² that passed our other checks, our DFT code's and VASP's sizes differed by over a quarter at 3 of 36 sites of Pd and 12 of 55 of Pt.", "At Pd1, Pd2 and Ag, a coarser mesh of k-points may change the gradient by up to a quarter, or by 0.04 × 10²¹ V/m² where it is small."]}, "run_times": {"this_property": ["Our DFT code, r²SCAN single point with electric field gradients (6 atoms, 4,410 k-points): 11 s on 16 vCPUs (AMD EPYC).", "Our DFT code, r²SCAN single point with electric field gradients (6 atoms, 1,936 k-points): 16 s on 4 vCPUs (AMD EPYC).", "Our DFT code, r²SCAN single point (6 atoms, 972 k-points): 14 s on 4 vCPUs (AMD EPYC).", "Together these used 4.9 vCPU-minutes."]}}